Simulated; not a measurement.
{"formula": "Ag3SbBr2Cl6", "space_group": "C2/m", "property": "relaxed structure and formation energy", "method": {"name": "r²SCAN+rVV10", "program": "dft"}, "notes": ["A learned potential took the relaxation's first steps, and DFT finished it. No distortion of lower symmetry was looked for, except any that an order of spins or orbitals brings, so the crystal may be unstable against one.", "The values with spin–orbit coupling rest on a further run, with no atom moved. All the others leave it out.", "The hull is built from a list of measured and predicted phases of these elements, in the same method. Most of those were relaxed by a learned potential and then loosely by DFT, which in a few left the potential's cell as it was.", "In our tests the cohesive energies of 22 transition metals missed by 0.4 eV per atom on average, and a compound carries its elements' errors in proportion.", "A label such as Ag1 counts that element's sites, in the structure's order.", "Our list of phases has no other structure of this formula, so none was compared.", "r²SCAN+rVV10 puts Cu's and Ag's filled d levels too high, so such a compound's gap is typically 1 to 2 eV too narrow, and can close."], "caution": "Some of these results are doubtful; see the notes after them.", "structure": {"cell": {"a": 13.809, "b": 7.628, "c": 5.827, "beta": 94.67}, "sites": [["Ag", "2a", 0, 0, 0], ["Ag", "4f", 0.25, 0.25, 0.5], ["Sb", "2d", 0, 0.5, 0.5], ["Br", "4i", 0.178, 0, 0.2005], ["Cl", "4i", 0.3648, 0, 0.744], ["Cl", "8j", 0.0773, 0.2717, 0.7401]], "relaxed_in": "r²SCAN+rVV10", "before_relaxation": {"source": "a calculated one from the Alexandria database", "space_group": "C2/m", "cell": {"a": 15.041, "b": 7.864, "c": 6.393, "beta": 106.86}, "sites": [["Ag", "2a", 0, 0, 0], ["Ag", "4f", 0.25, 0.25, 0.5], ["Sb", "2d", 0, 0.5, 0.5], ["Br", "4i", 0.1717, 0, 0.2309], ["Cl", "4i", 0.3929, 0, 0.7234], ["Cl", "8j", 0.0903, 0.2808, 0.732]]}}, "values": {"formation_energy_eV_per_atom": -0.694, "energy_above_hull_meV_per_atom": 43, "cohesive_energy_eV_per_atom": 2.62, "band_gap_eV": 0.42, "gap_is_direct": false, "least_direct_gap_eV": 0.47, "density_g_per_cm3": 4.44, "volume_Å3_per_atom": 25.49, "magnetic_order": "none", "formation_energy_with_spin_orbit_eV_per_atom": -0.688, "band_gap_with_spin_orbit_eV": 0.42, "least_direct_gap_with_spin_orbit_eV": 0.45, "dimensions_of_bonding": 3, "is_polar": false, "nearest_neighbours_Å": {"Sb–Cl": 2.43, "Ag–Br": 2.63}, "neighbours": {"Ag1": "2 Br at 2.63 Å and 4 Cl at 2.83 Å [AgBr₂Cl₄ octahedron, angles 82 to 98°]", "Ag2": "2 Br at 2.72 Å and 4 Cl (2 at 2.79 and 2 at 2.87 Å) [AgBr₂Cl₄ octahedron, angles 75 to 105°]", "Sb": "6 Cl (4 at 2.43 and 2 at 2.44 Å) [SbCl₆ octahedron]", "Br": "3 Ag (1 at 2.63 and 2 at 2.72 Å)", "Cl1": "1 Sb at 2.44 Å and 2 Ag at 2.79 Å", "Cl2": "1 Sb at 2.43 Å and 2 Ag at 2.83 and 2.87 Å"}, "shortest_distances_of_other_pairs_Å": {"Ag–Ag": 3.81, "Ag–Sb": 3.94}, "lowest_mixture_of_other_formulas": [{"formula": "AgSbCl6", "space_group": "P4_2/m", "share_of_atoms": 0.556, "formation_energy_eV_per_atom": -0.886, "structure_is_by_analogy": true}, {"formula": "Ag5Br6", "space_group": "C2/m", "share_of_atoms": 0.306, "formation_energy_eV_per_atom": -0.418, "structure_is_from": "Alexandria"}, {"formula": "AgCl", "space_group": "Fm-3m", "share_of_atoms": 0.083, "formation_energy_eV_per_atom": -0.673, "structure_is_from": "the Materials Project"}, {"formula": "SbCl3", "space_group": "Pnma", "share_of_atoms": 0.056, "formation_energy_eV_per_atom": -1.099, "structure_is_from": "the Materials Project"}], "energy_above_that_mixture_meV_per_atom": 43}, "notes_on_the_results": {"notes": ["With a gap as narrow as this crystal's, r²SCAN+rVV10 can put the wrong valley lowest, as it does in Ge.", "The crystal's relaxation moved far from the starting structure.", "Through its 2 Br and 4 Cl, Ag1 shares corners with 8 Ag (Ag–Br/Cl–Ag 124 to 126°) and 4 Sb. Through its 2 Br and 4 Cl, Ag2 shares edges with 2 Ag and 2 Sb, and corners with 4 Ag (Ag–Br/Cl–Ag 124 to 126°). Through its 6 Cl, Sb shares edges with 4 Ag, and corners with 4 Ag.", "The formation energy is relative to fcc Ag, rhombohedral Sb, solid Br₂ and Cl₂ molecules.", "No lower state came from starting with parallel or opposed spins.", "The band gap is indirect, from the zone-boundary point k = (0.5, 0.5, 0) to the zone-boundary point k = (1, 0, −0.5). The least direct gap lies at the zone-boundary point k = (1, 0, −0.5). Here k is in the reciprocal axes of the conventional cell."], "on_the_method": {"known_error": "On compounds with a large volume per atom in our tests, it missed measured formation enthalpies by 0.06 eV per atom and volumes by 1.7% on average. Its competing phases and elements may have used any of our builds. Put on one zero, their energies agreed within 0.13 meV per atom in nine of ten, but about one magnetic run in fifty ended in another state."}}, "run_times": {"relaxation_and_ground_state": ["The learned potential PET-MAD, first guess at the structure, which DFT may not use (12 atoms): 10 s on 4 vCPUs (Intel Xeon).", "r²SCAN+rVV10 single point, 4 runs (12 atoms): from 13 s (48 k-points, light settings) to 21 s (48 k-points) on 4 vCPUs (Intel Xeon), summing to 70 s.", "r²SCAN+rVV10 single point, 2 runs (12 atoms): 5 s (192 k-points) and 7 s (147 k-points) on 16 vCPUs (AMD EPYC).", "r²SCAN+rVV10 relaxation, 2 runs (12 atoms, 60 k-points): 10 s (10 steps) and 10 s (3 steps) on 16 vCPUs.", "r²SCAN+rVV10 single point with band energies, 2 runs (12 atoms, 80 k-points): 4 s (bands at 13 k-points) and 19 s (bands at 114 k-points) on 16 vCPUs.", "r²SCAN+rVV10+SOC single point with band energies (12 atoms, 48 k-points, bands at 10 k-points): 7 s on 16 vCPUs (AMD EPYC).", "Together these used 22 vCPU-minutes."]}}